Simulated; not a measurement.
{"formula": "NiVO4", "space_group": "Cm", "property": "electric field gradients and quadrupole couplings", "method": {"name": "r²SCAN+U (U = 2.4 eV on Ni and 1 eV on V)", "program": "our DFT code", "known_error": "In our tests on 74 crystals, none a known magnet or with a U, 83 quadrupole couplings lay typically 10% from the measured ones, but small ones can be far off, and in four salts with nearly degenerate d orbitals Fe's Mössbauer splittings were mostly 1.6 to 3 times too large."}, "notes": ["The gradients are for atoms at rest. Vzz is the tensor's principal value of largest size. A coupling is the size of eQVzz/h, for the isotope's tabulated quadrupole moment Q (Stone, IAEA, INDC(NDS)-0833, 2021). A site's number counts its element's sites in the structure's order.", "The gradients are those of the magnetic state, whose order, uneven filling of the orbitals or slight distortion can give a site a gradient or an asymmetry that the structure's symmetry forbids. Where it makes a site's atoms differ, the largest is given. An NQR line leaves out the hyperfine field of that order, which would split it.", "The remaining notes are on the crystal's structure and ground state.", "In our tests on oxides, the gap in r²SCAN with a U missed measured ones by 0.5 eV on average, and was about as often too wide as too narrow.", "r²SCAN+U can choose the wrong magnetic order, or give one to a crystal that really has none."], "caution": "Some of these results are doubtful; see the notes after them.", "values": {"sites": {"Ni1": {"Vzz_1e21_V_per_m2": -1.5, "asymmetry": 0.72, "isotope": "61Ni", "quadrupole_coupling_size_MHz": 5.88, "highest_NQR_line_MHz": 3.19}, "Ni2": {"Vzz_1e21_V_per_m2": -4.58, "asymmetry": 0.4, "isotope": "61Ni", "quadrupole_coupling_size_MHz": 17.9, "highest_NQR_line_MHz": 9.21}, "V1": {"Vzz_1e21_V_per_m2": 5.86, "asymmetry": 0.36, "Vzz_axis": "towards a neighbouring O", "isotope": "51V", "quadrupole_coupling_size_MHz": 7.37, "highest_NQR_line_MHz": 1.56}, "V2": {"Vzz_1e21_V_per_m2": -9.66, "asymmetry": 0.02, "Vzz_axis": "towards a neighbouring O", "isotope": "51V", "quadrupole_coupling_size_MHz": 12.1, "highest_NQR_line_MHz": 2.6}, "O1": {"Vzz_1e21_V_per_m2": 5.69, "asymmetry": 0.9, "isotope": "17O", "quadrupole_coupling_size_MHz": 3.52, "highest_NQR_line_MHz": 0.947}, "O2": {"Vzz_1e21_V_per_m2": 11.4, "asymmetry": 0.68, "isotope": "17O", "quadrupole_coupling_size_MHz": 7.07, "highest_NQR_line_MHz": 1.97}, "O3": {"Vzz_1e21_V_per_m2": 5.07, "asymmetry": 0.3, "isotope": "17O", "quadrupole_coupling_size_MHz": 3.14, "highest_NQR_line_MHz": 0.926}, "O4": {"Vzz_1e21_V_per_m2": 6.75, "asymmetry": 0.38, "isotope": "17O", "quadrupole_coupling_size_MHz": 4.18, "highest_NQR_line_MHz": 1.22}, "O5": {"Vzz_1e21_V_per_m2": 10.0, "asymmetry": 0.92, "isotope": "17O", "quadrupole_coupling_size_MHz": 6.22, "highest_NQR_line_MHz": 1.67}, "O6": {"Vzz_1e21_V_per_m2": -7.1, "asymmetry": 0.81, "isotope": "17O", "quadrupole_coupling_size_MHz": 4.4, "highest_NQR_line_MHz": 1.2}}}, "structure": {"cell": {"a": 8.667, "b": 6.354, "c": 5.606, "beta": 129.81}, "sites": [["Ni", "2a", 0, 0, 0], ["Ni", "2a", 0.4834, 0, 0.73], ["V", "2a", 0.0346, 0, 0.5371], ["V", "2a", 0.5175, 0, 0.2851], ["O", "2a", 0.2924, 0, 0.7937], ["O", "2a", 0.3066, 0, 0.2967], ["O", "2a", 0.6581, 0, 0.1639], ["O", "2a", 0.684, 0, 0.6812], ["O", "4b", 0.4872, 0.3123, 0.7264], ["O", "4b", 0.4887, 0.3053, 0.2503]], "relaxed_in": "r²SCAN+U (U = 2.4 eV on Ni and 1 eV on V)", "starting_structure": "a calculated one from the Alexandria database"}, "ground_state": {"method": "r²SCAN+U", "program": "our DFT code", "energy_above_hull_meV_per_atom": 136, "magnetic_order": "ferromagnetic"}, "notes_on_the_results": {"notes": ["By Löwdin's projections, V1's d orbitals hold 3.13 electrons, and dxy + dx²−y² − (dxz + dyz)/2 − dz² is −0.14, with z along the axis of Vzz; V2's d orbitals hold 3.14 electrons, and dxy + dx²−y² − (dxz + dyz)/2 − dz² is −0.13, with z along the axis of Vzz. These counts move charge from anions to cations, so they compare only between sites with like neighbours, and to about 0.03 electron. A positive imbalance makes Vzz more positive, but uneven p orbitals, which aren't counted, often outweigh it.", "The gradient at Ni1 and Ni2 is less sure than the known error says. In our repeats of gradients over 0.3 × 10²¹ V/m² that passed our other checks, our DFT code's and VASP's sizes differed by over a quarter at 17 of 48 sites of Ni and 12 of 44 of Ir, against 4% of all others.", "Where the asymmetry is near 1, Vzz's sign and axis say little.", "The remaining notes are on the crystal's structure and ground state.", "The crystal's relaxation began in space group I4_1md with 12 atoms in the primitive cell, and didn't keep that symmetry.", "The electrons with a U may settle in several states, and this is the lowest that a search found in this cell."]}, "run_times": {"this_property": ["Our DFT code, r²SCAN+U single point with electric field gradients (24 atoms, 180 k-points, spin-polarised): 73 s on 16 vCPUs (AMD EPYC).", "Our DFT code, r²SCAN+U single point (24 atoms, 180 k-points, spin-polarised): 92 s on 16 vCPUs (AMD EPYC).", "Together these used 44 vCPU-minutes."]}}